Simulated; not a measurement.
{"formula": "HfZr4Ru5", "space_group": "P4/mmm", "property": "electric field gradients and quadrupole couplings", "method": {"name": "r²SCAN", "program": "dft", "known_error": "In our tests on 74 crystals, 83 quadrupole couplings of various elements lay typically 10% from the measured ones, and within 25% four times in five, though small ones can be far off."}, "notes": ["Spin–orbit coupling is left out, which can move the gradients at and beside Hf. In our tests it moved some heavy elements' by next to nothing, and Bi's in Bi₂Se₃ by over half."], "caution": "Some of these results are doubtful; see the notes after them.", "values": {"sites": null}, "structure": {"cell": {"a": 3.252, "c": 16.275}, "sites": [["Hf", "1a", 0, 0, 0], ["Zr", "2g", 0, 0, 0.1994], ["Zr", "2g", 0, 0, 0.3998], ["Ru", "1d", 0.5, 0.5, 0.5], ["Ru", "2h", 0.5, 0.5, 0.0985], ["Ru", "2h", 0.5, 0.5, 0.2993]], "relaxed_in": "r²SCAN", "starting_structure": "a calculated one from the Open Quantum Materials Database"}, "ground_state": {"method": "r²SCAN", "program": "dft", "energy_above_hull_meV_per_atom": 1, "magnetic_order": "none"}, "notes_on_the_results": {"notes": ["The gradients are for atoms at rest. Vzz is the tensor's principal value of largest size, in 10²¹ V/m², and η its asymmetry. C_Q is the size of eQVzz/h, for ¹⁷⁷Hf, which has spin 7/2 and Q = +3370 mb (Stone, IAEA, INDC(NDS)-0833, 2021). A site's number counts its element's sites in the structure's order. None is given as a value, since a gradient at Hf didn't settle.", "The gradient at Hf didn't settle, since its Vzz of about −0.10 changes by 0.27 on a coarser mesh of k-points.", "Vzz at other sites: Zr1 +0.08, Zr2 +0.03, Ru1 +0.40, Ru2 −0.16, Ru3 +0.33. Vzz at Zr is unsure, since it changes much with the k-points.", "At another element's site that isn't called unsure, a coarser mesh of k-points may change the gradient by up to a quarter, or by 0.04 × 10²¹ V/m² where it is small."]}, "run_times": {"this_property": ["r²SCAN single point with electric field gradients, 2 runs (10 atoms): 14 s (1,176 k-points) and 19 s (2,352 k-points) on 16 vCPUs (AMD EPYC)."]}}